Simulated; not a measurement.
{"series": "F as an interstitial at the grain boundaries of NiSi (MnP type)", "what_changes": "the boundary", "about": "These values are gathered from the members' own records, and the series may have further members that aren't given here. A pair of members is compared in the methods that have both. The methods disagree on it if two put it in opposite orders, each by more than any stated margin, and it's otherwise too close to tell if one is within that margin. Signs are counted likewise. A percentage is null where the mean size is within the margin. Agreement between methods doesn't show that they're right.", "quantities": [{"quantity": "segregation energy, in eV: the guest's lowest form at the boundary less its lowest in the bulk, so negative where it's bound", "methods_and_checks": ["r²SCAN relaxations, from a learned potential's search, with the other methods as single points on those structures, scaled to their own lattices. They're at 0 K, with one guest in a small periodic cell. A guest is kept to its named sort of site, in the bulk too, though it may prefer another. In our tests on 6 cases in conducting compounds, twice the area moved the lowest segregation energy by 0.03 eV on average (3% of the mean size, and at most 0.05 eV), and the change in the work of separation by 0.02 eV on average (2% of the mean size, and at most 0.03 eV). Harder searches on other potentials found a form over 0.05 eV lower, in the bulk or at the boundary, in 1 of 20 random cases, and on the faces in 1 of 20. The wider cells were of NiAl, RuAl and TiN, the searches were in those, ZrN and TaN, and neither had a silicide or an antisite. An added guest in a conducting compound has many forms. Too few measurements could be compared to pass or fail our segregation energies in conducting compounds. Against the only one, a loosely measured free energy in NiAl, r²SCAN bound the guest too strongly, by 438% of the measured size."], "members": [{"member": "(011) twin boundary", "note": "In PBEsol and RPBE, at the boundary, there's no value. Another form or spin state lies over 0.05 eV below r²SCAN's lowest there, in those methods.", "r²SCAN": -0.55}, {"member": "(101) twin boundary", "note": "A form that counts at the boundary moves three or more of the host's atoms by over 0.6 Å in this narrow cell, so its energy may depend on the coverage. ", "r²SCAN": -2.54, "PBEsol": -2.46, "RPBE": -2.3}, {"member": "(110) twin boundary", "r²SCAN": -0.85, "PBEsol": -0.92, "RPBE": -0.85}, {"member": "(111) twin boundary", "r²SCAN": -1.65, "PBEsol": -1.85, "RPBE": -1.5}], "agreement": {"margin": 0.05, "all methods": {"on_each_member's_sign": {"agree": 3, "disagree": 0}, "on_each_pair's_order": {"agree": 3, "disagree": 0}}, "PBEsol against r²SCAN": {"on_each_member's_sign": {"agree": 3, "disagree": 0}, "on_each_pair's_order": {"agree": 3, "disagree": 0}, "mean_difference": -0.0633, "mean_absolute_difference_as_percent_of_the_mean_size": 6.9, "mean_absolute_difference_in_changes_between_members_as_percent_of_their_mean_size": 16.6}, "RPBE against r²SCAN": {"on_each_member's_sign": {"agree": 3, "disagree": 0}, "on_each_pair's_order": {"agree": 3, "disagree": 0}, "mean_difference": 0.13, "mean_absolute_difference_as_percent_of_the_mean_size": 7.7, "mean_absolute_difference_in_changes_between_members_as_percent_of_their_mean_size": 14.2}}}, {"quantity": "change in the ideal work of separation, in eV for each guest, when the boundary is parted into two free faces, with the guest in its lowest form on or just under either face", "methods_and_checks": ["r²SCAN relaxations, from a learned potential's search, with the other methods as single points on those structures, scaled to their own lattices. They're at 0 K, with one guest in a small periodic cell. A guest is kept to its named sort of site, in the bulk too, though it may prefer another. In our tests on 6 cases in conducting compounds, twice the area moved the lowest segregation energy by 0.03 eV on average (3% of the mean size, and at most 0.05 eV), and the change in the work of separation by 0.02 eV on average (2% of the mean size, and at most 0.03 eV). Harder searches on other potentials found a form over 0.05 eV lower, in the bulk or at the boundary, in 1 of 20 random cases, and on the faces in 1 of 20. The wider cells were of NiAl, RuAl and TiN, the searches were in those, ZrN and TaN, and neither had a silicide or an antisite. An added guest in a conducting compound has many forms. Too few measurements could be compared to pass or fail our changes to cohesion in conducting compounds. r²SCAN had the right sign for 0 of 2 guests that mechanical tests find to strengthen NiAl's boundaries, or for 2 of 2 with the guest left where the cut finds it. No other compound was checked."], "members": [{"member": "(011) twin boundary", "note": "In PBEsol and RPBE, at the boundary, there's no value. Another form or spin state lies over 0.05 eV below r²SCAN's lowest there, in those methods.", "r²SCAN": -4.79}, {"member": "(101) twin boundary", "note": "A form that counts at the boundary moves three or more of the host's atoms by over 0.6 Å in this narrow cell, so its energy may depend on the coverage. Relaxed again without the guest, the host of the lowest form on the faces ends in another form, 0.85 eV below the clean parted cell in r²SCAN. The guest's energies there count from that host. If it takes that form only once the guest has gone, they're too high by as much. So its faces are metastable, and the value of a guest that disturbs them is unsure by up to about 1.3 eV.", "r²SCAN": -2.26, "PBEsol": -2.47, "RPBE": -2.4}, {"member": "(110) twin boundary", "note": "A form that counts on the faces moves three or more of the host's atoms by over 0.6 Å in this narrow cell, so its energy may depend on the coverage. Relaxed again without the guest, the host of the form that the cut leaves ends in another form, 0.30 eV below the clean parted cell in r²SCAN. The guest's energies there count from that host. If it takes that form only once the guest has gone, they're too high by as much. So its faces are metastable, and the value of a guest that disturbs them is unsure by up to about 0.3 eV.", "r²SCAN": -4.17, "PBEsol": -4.29, "RPBE": -3.96}, {"member": "(111) twin boundary", "r²SCAN": -3.62, "PBEsol": -3.46, "RPBE": -3.58}], "agreement": {"margin": 0.05, "all methods": {"on_each_member's_sign": {"agree": 3, "disagree": 0}, "on_each_pair's_order": {"agree": 3, "disagree": 0}}, "PBEsol against r²SCAN": {"on_each_member's_sign": {"agree": 3, "disagree": 0}, "on_each_pair's_order": {"agree": 3, "disagree": 0}, "mean_difference": -0.0567, "mean_absolute_difference_as_percent_of_the_mean_size": 4.9, "mean_absolute_difference_in_changes_between_members_as_percent_of_their_mean_size": 19.4}, "RPBE against r²SCAN": {"on_each_member's_sign": {"agree": 3, "disagree": 0}, "on_each_pair's_order": {"agree": 3, "disagree": 0}, "mean_difference": 0.0367, "mean_absolute_difference_as_percent_of_the_mean_size": 3.9, "mean_absolute_difference_in_changes_between_members_as_percent_of_their_mean_size": 18.3}}}]}